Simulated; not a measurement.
{"formula": "Na2NiRh2Se6", "space_group": "C2/m", "property": "effective masses", "method": {"name": "r²SCAN without spin–orbit coupling or phonons, as the bare bands' conductivity masses, averaged over each edge's carriers at 300 K", "program": "The DFT code and BoltzTraP2 26.3.1"}, "notes": ["A carrier's mass is the harmonic mean over directions.", "The distance to the next band is the least at one k-point, among the states within 0.1 eV of the edge.", "Coordinates of k are in the reciprocal axes of the conventional cell."], "caution": "Some of these results are doubtful; see the notes after them.", "structure": {"cell": {"a": 6.38, "b": 11.047, "c": 7.084, "beta": 107.7}, "sites": [["Na", "4g", 0, 0.167, 0], ["Ni", "2c", 0, 0, 0.5], ["Rh", "4h", 0, 0.3322, 0.5], ["Se", "4i", 0.2599, 0, 0.3125], ["Se", "8j", 0.225, 0.1619, 0.6859]], "relaxed_in": "r²SCAN", "starting_structure": "a calculated one from the Alexandria database"}, "values": {"electron_mass_mₑ": 0.67, "electron_masses_by_direction_mₑ": {"at 6° from [101]": 0.59, "at 12° from [10−1]": 0.72, "along b": 0.74}, "electron_density_of_states_mass_mₑ": 1.6, "effective_density_of_conduction_states_at_300_K_per_cm3": 4.9e+19, "conduction_bottom_at": "near k = (0.27, 0.77, 0.25)", "distance_to_the_next_conduction_band_eV": 0.3, "hole_mass_mₑ": 4.1, "hole_masses_by_direction_mₑ": {"at 3° from a": 2.7, "along b": 3.4, "at 3° from the normal to the ab plane": 13}, "hole_density_of_states_mass_mₑ": 11, "effective_density_of_valence_states_at_300_K_per_cm3": 8.8e+20, "valence_top_at": "Γ", "distance_to_the_next_valence_band_eV": 0.0}, "ground_state": {"method": "r²SCAN", "program": "dft", "energy_above_hull_meV_per_atom": 20, "magnetic_order": "none"}, "notes_on_the_results": {"notes": ["The remaining notes are on the crystal's structure and ground state.", "In r²SCAN, a gap as narrow as this crystal's is often half the real one, or less."], "on_the_method": {"known_error": "We have no test on bands as narrow as its holes', whose masses depend strongly on the functional, and whose real carriers often hop as small polarons."}}, "run_times": {"this_property": ["r²SCAN single point with band energies, 5 runs (11 atoms, 100 k-points): from 11 s (bands at 77 k-points) to 40 s (bands at 320 k-points) on 16 vCPUs (Intel Xeon), summing to 2.2 min.", "r²SCAN single point with band energies (11 atoms, 100 k-points, bands at 2 k-points): 21 s on 4 vCPUs (Intel Xeon).", "BoltzTraP2, band interpolation and Boltzmann transport (11 atoms, 5 bands, 581 irreducible k-points): 5 s on 4 vCPUs (AMD EPYC).", "Together these used 37 vCPU-minutes."]}}